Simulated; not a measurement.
{"formula": "Mg2Pb", "space_group": "Fm-3m", "property": "sound speeds, the Debye temperature, and rough estimates of the thermal conductivity", "method": {"name": "Christoffel's equation for sound, starting from the crystal as relaxed in PBE+D3", "program": "dft", "run_in": "PBE+D3", "by_quantity": ["Debye temperature, longitudinal speed of sound, transverse speed of sound: PBE+D3, from the elastic constants"], "in_general": "The elastic constants, from strained cells in the ground state's own method, give the speeds and the Debye temperature. Cahill's model gives the conductivity of a glass, and Slack's formula a rough one for the crystal, with no scattering calculated and the anharmonicity guessed from Poisson's ratio. In our test on 51 measured crystals, with r²SCAN's elastic constants, Slack's was typically off by a factor of 2.6, either way. The ground state's own program gives the stresses. Our own scripts fit the elastic constants to them, and apply the published formulas."}, "values": {"longitudinal_sound_speed_of_a_polycrystal_in_km/s": 3.71, "shear_sound_speed_of_a_polycrystal_in_km/s": 2.18, "Debye_mean_of_the_sound_speeds_in_km/s": 2.42, "highest_sound_speed_in_any_direction_in_km/s": 3.83, "lowest_sound_speed_in_any_direction_in_km/s": 1.98, "acoustic_impedance_of_a_polycrystal_in_MRayl": 20.0, "Debye_temperature_from_the_elastic_constants_in_K": 242, "least_lattice_thermal_conductivity_at_300_K_by_Cahill's_model_in_W/(m_K)": 0.49, "lattice_thermal_conductivity_at_300_K_by_Slack's_formula_in_W/(m_K)": null}, "structure": {"cell": {"a": 6.802}, "sites": [["Mg", "8c", 0.25, 0.25, 0.25], ["Pb", "4a", 0, 0, 0]], "relaxed_in": "PBE+D3", "starting_structure": "a measured one from the Crystallography Open Database"}, "notes_on_the_results": {"notes": ["Sound, from the elastic constants by the DFT code's PBE+D3: in a polycrystal 3.71 km/s lengthwise and 2.18 in shear, from a bulk modulus of 40.1 GPa, a shear modulus of 25.7 GPa and a density of 5.40 g/cm³. Its acoustic impedance is 20.0 MRayl.", "The three waves' speeds in km/s are 3.55, 2.33 and 2.33 along a. Over all directions they range from 1.98 to 3.83.", "Debye temperature: 242 K, from a mean speed of 2.42 km/s, which is over the single crystal's directions and weights the slowest waves most.", "Cahill's model gives 0.49 W/(m K) at 300 K for the conductivity that its lattice would have as a glass, which is roughly the least that it could have.", "In PBE+D3 it is a metal, whose electrons carry and scatter heat, so Slack's estimate is left out."]}, "run_times": {"this_calculation": ["PBE+D3 relaxation in a fixed cell for the elastic constants, 2 runs (3 atoms, 15×15×15 k-mesh, 3 steps): 7 to 23 s each on 16 vCPUs (Intel Xeon)."]}}